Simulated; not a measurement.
{"formula": "FeCo2Ni3", "space_group": "P2_1/m", "property": "orbital make-up of the electronic states", "method": {"name": "r²SCAN, with Löwdin's projections of the states", "program": "our DFT code", "known_error": "In our tests on 61 crystals, our DFT code and VASP agreed within 0.05 eV on a centre and 1 point on a share nine times in ten, but another choice of orbitals often changes a share by 10 to 60% of itself, and typically moves a centre by 0.1 eV, or by 0.3 for an early metal's d and 0.7 for a metal's p."}, "notes": ["Our DFT code projects the states on free atoms' orbitals, made orthogonal by Löwdin's method, and our own script averages over energy, so counts and shares are approximate.", "A shell's centre is the mean energy of the middle 80% of its filled states, over all its element's atoms, and its marks are the means around their 10% and 90% points. Its count includes its share of the bonds, so a formally empty shell has one too.", "Energies are from the Fermi level, and states are counted down to −12 eV. A shell may have gaps between its marks, so its centre is a mean and needn't be a level. Weight in a distant band can pull a mark far out, and the centre too.", "Densities of states are of both spins, and are converged to about 5%, except beside narrow peaks and in dips. Those at the Fermi level are averaged over about 0.1 eV, so beside a steep edge they take in its tail.", "The rest of the states lies in shells that aren't named, such as most elements' outer s, or in no orbital, as between the atoms. Most metals' empty p shells aren't projected on, so their neighbours' counts and shares take in part of that weight.", "The remaining notes are on the crystal's structure and ground state.", "r²SCAN puts the magnetic metals Cr, Fe and Co too low in energy beside many of their compounds, so one that has been made can seem unstable, most of all where that element is among its competing phases.", "r²SCAN can give a metal moments that are too large, or that the real one lacks, and can choose the wrong order."], "structure": {"cell": {"a": 7.083, "b": 2.468, "c": 7.43, "beta": 90.92}, "sites": [["Fe", "2e", 0.1256, 0.25, 0.2484], ["Co", "2e", 0.1333, 0.25, 0.9176], ["Co", "2e", 0.6217, 0.25, 0.5826], ["Ni", "2e", 0.1284, 0.25, 0.5825], ["Ni", "2e", 0.6252, 0.25, 0.2506], ["Ni", "2e", 0.6231, 0.25, 0.9156]], "relaxed_in": "r²SCAN", "starting_structure": "a calculated one from the Alexandria database"}, "values": {"filled_shells": {"Fe 3d": {"electrons_per_atom": 6.7, "centre_eV": -3.13, "lower_mark_eV": -5.2, "upper_mark_eV": -1.1}, "Co 3d": {"electrons_per_atom": 7.7, "centre_eV": -2.83, "lower_mark_eV": -4.9, "upper_mark_eV": -0.9}, "Ni 3d": {"electrons_per_atom": 8.8, "centre_eV": -2.38, "lower_mark_eV": -4.4, "upper_mark_eV": -0.9}}, "states_at_the_fermi_level_per_eV_per_atom": 0.88, "mean_states_per_eV_per_atom_in_ranges_from_the_fermi_level": {"−1.5 to 0 eV": 1.4, "−0.3 to 0 eV": 0.88, "0 to 0.3 eV": 0.92, "0 to 1.5 eV": 0.89}, "shares_at_the_fermi_level_percent": {"Ni 3d": 44, "Co 3d": 34, "Fe 3d": 10, "the rest": 11}, "states_at_the_fermi_level_per_eV_per_atom_of_its_element": {"Fe 3d": 0.55, "Co 3d": 0.91, "Ni 3d": 0.77}}, "ground_state": {"method": "r²SCAN", "program": "our DFT code", "energy_above_hull_meV_per_atom": 84, "magnetic_order": "ferromagnetic"}, "notes_on_the_results": {"notes": ["Within 1.5 eV of the Fermi level the density of states, per eV and atom and averaged over about 0.1 eV, is highest (2.80) at −1.35 eV. Within 1.5 eV of the Fermi level it is lowest (0.80) at the upper end of that range."]}, "run_times": {"this_property": ["Our DFT code, r²SCAN single point with density of states (12 atoms, 350 k-points, 2,340-point k-mesh for the density of states, spin-polarised): 2.8 min on 16 vCPUs (AMD EPYC)."]}}